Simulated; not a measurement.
{"formula": "Zr2PdCu3In2", "space_group": "P-4m2", "property": "Bader charges", "method": {"name": "r²SCAN, with Bader's analysis of the density", "program": "our DFT code", "known_error": "In our tests on over 100 crystals, our DFT code's and VASP's mean charges of an element differed by 0.01 e in the median, and by about 0.3 e at most, in perchlorates, where our DFT code's match a calculation with all the electrons."}, "notes": ["Sites are numbered by element in the order of the structure's list, and are given only where an element's atoms differ by 0.05 e or more.", "A Bader charge is not an oxidation state: in a salt it's usually smaller, and in an alloy it also counts how the atoms share the space.", "Our own script averages the atoms' charges, and gives any maximum of the density on a bond between two like atoms of a non-metal or metalloid to those atoms.", "Electrons between the atoms, as in an electride, count as an atom's unless the density has a maximum there."], "values": {"mean_charges_e": {"Zr": 1.52, "Pd": -1.14, "Cu": -0.64, "In": 0.01}, "charges_of_unlike_sites_e": {"Cu1": -0.58, "Cu2": -0.73, "Cu3": -0.63}, "mean_basin_volumes_Å3": {"Zr": 14.3, "Pd": 20.0, "Cu": 15.9, "In": 18.7}}, "structure": {"cell": {"a": 4.553, "c": 6.444}, "sites": [["Zr", "2g", 0, 0.5, 0.2538], ["Pd", "1a", 0, 0, 0], ["Cu", "1b", 0.5, 0.5, 0], ["Cu", "1c", 0.5, 0.5, 0.5], ["Cu", "1d", 0, 0, 0.5], ["In", "2g", 0, 0.5, 0.7454]], "relaxed_in": "r²SCAN", "starting_structure": "a calculated one from the Open Quantum Materials Database"}, "ground_state": {"method": "r²SCAN", "program": "our DFT code", "energy_above_hull_meV_per_atom": 0, "magnetic_order": "none"}, "run_times": {"this_property": ["Our DFT code, r²SCAN single point with Bader charges (8 atoms, 640 k-points): 49 s on 4 vCPUs (AMD EPYC)."]}}